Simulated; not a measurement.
{"defect": "Ti in place of Si", "place": "1.1 Å into the amorphous SiO₂ from interface 2, Si₃N₄ under SiO₂", "stack": "SiO₂ on Si₃N₄", "series": ["an impurity on one Si site of amorphous SiO₂ (at atom Si153) in a stack of SiO₂ on Si₃N₄, by its element"], "model": "The clean cell has 264 atoms and is 11.3 × 11.3 Å in the plane. It repeats 14 Å of amorphous Si₃N₄ and 12 Å of amorphous SiO₂, with no vacuum. The two glasses are one small, fully bonded network, of about 2.8 g/cm³ in the nitride and 2.3 in the oxide. 7% of the nitride's atoms are H, which its band edges and permittivity leave out. The cell is one of 48 networks that were annealed by switching bonds under a model of springs, with 11 H atoms on chosen sorts of site. The learned potential PET-MAD relaxed the lowest, and r²SCAN chose among eight for a low energy, a clean gap and a usual density. The cell was aged until 47 anneals and pushes with PET-MAD proposed nothing that r²SCAN put 0.01 eV lower. r²SCAN then relaxed its atoms and its period. A real interface has many local structures, and this is only one.", "method": "Plane-wave PAW DFT in our DFT code, with waves that fade out about a cutoff of 510 eV and end at 561, the one k-point (¼, ¼, ¼) and 0.01 eV of Gaussian smearing. The meta-GGA r²SCAN and the screened hybrid HSE06 each relaxed all the atoms, at a fixed lattice. The learned potential PET-MAD, which knows no charge, relaxed 48 starts near this site and proposed 10 forms. Rough neutral single points, and then the relaxed states' orbitals, suggested which charges could be stable with the Fermi level between about -1.6 and 5.1 eV on HSE06's scale below. No charge past ±4 was tried, nor past ±2 in a cell that differs from the clean one only by an O atom or an added H. r²SCAN relaxed the likeliest forms, and some that were built by rule, with the charge +2, +1, 0, −1, −2, −3 or −4. In each charge that it held, it also relaxed any new form among the lowest two that another learned potential found from those forms and 32 or more distortions. That search had two rounds, whose starts and forms are counted together, repeats included. The second had more and other distortions, and handed up to twice as many forms to r²SCAN. HSE06 relaxed the lowest of them and further starts, with the charge 0, −1 or −2. Each charge's lowest state was then solved again, in every functional, with a free spin and a search for lower electronic states. A charge counts only if it stays at the defect. Its periodic images are removed by this study's own solution of Komsa and Pasquarello's model, with a Gaussian charge and a fitted dipole between layers of calculated permittivity, lined up at the far atoms. As a check, HSE06 relaxed each state again in a cell of twice the area, without that search. A layer's band edges are calculated apart, in the same functional on a k-mesh, and lined up by the potential at its inner atoms. They are the bulk material's, and lack a thin layer's confinement, though a monolayer's are those of the lone sheet. A crystal's have r²SCAN's shift from spin–orbit coupling, which nothing else has, and a glass's lie in the tails of its bands. No energy has vibrations or temperature.", "known_errors": "Against 10 measured levels of dangling bonds at Si and SiC under SiO₂, HSE06 was 0.58 eV off on average (28% of the gap). That failed our check, as it did no better between like cases than predicting no change. On Si its +1/0 levels were on average 0.31 eV too low (28%), and its 0/−1 levels 0.13 eV too high (12%). On SiC those of a C adatom over a second-layer C, which may not be the measured centre, were 2.01 eV too high (62%). Against 46 measured levels of main-group defects in bulk crystals, placed in the middle of such stacks' channels, HSE06 gave a value for 43, and was 0.13 eV off on average (7% of the gap). That missed our marks, but beat predicting no change between like cases. Against 24 measured levels of transition metals placed likewise, HSE06 was 0.18 eV off on average (13% of the gap). That passed our check. Against 9 measured levels in insulators, which are less surely assigned, HSE06 gave a value for 7, and was 0.54 eV off on average (8% of the insulator's calculated gap), mostly too low. That missed our marks, but beat predicting no change between like cases. Against 36 measured valence offsets at insulators, HSE06 was 0.73 eV off on average (36% of their size), mostly too low. That missed our marks, but beat predicting no change between like cases. HSE06's isotropic hyperfine couplings were a median of 22% from 9 measured ones. That missed our marks, but beat predicting no change between like cases. This stack's HSE06 barrier for holes from amorphous Si₃N₄ into amorphous SiO₂, as a mean over its interfaces, is 0.28 eV (11%) under one laboratory's measurement. At the nitride's K centre (a dangling bond on Si with three N behind it), HSE06 had the neutral's spin on that Si, as measured, at 6 of 6 sites, and the measured negative U at 2 of 6 sites (with no value at 1). The mean of its two levels was 1.22 eV too low (27% of the gap). This is no independent check. A 4×4 k-mesh moved r²SCAN's formation energies of seven defects by up to 0.03 eV (about 1%) in a stack on Si that is 12 Å wide, and a Si vacancy's by 0.18 eV (about 5%) in one of 11 Å. The search for forms had one round unless the method says two, and it can miss a lower one, above all in a glass. After one round, a harder search put some charge over 0.1 eV lower in r²SCAN in 18 of 70 random defects, by 0.55 eV on average (19% of those formation energies) and up to 1.3. After two, a third round did so in 8 of 50 others, by 0.47 eV on average (23% of those formation energies) and up to 1.0. A state with fewer than two unpaired electrons had our DFT code's light search for lower electronic states, and its standard one lowered none of 180 such states. In 139 defects, VASP's r²SCAN levels on the same structures differed by 0.02 eV on average (0.8% of the first layer's HSE06 gap).", "notes": ["The defect may have further levels in its own layer's wider gap, since a charge whose orbital lies in the bands of amorphous Si₃N₄ can't be kept on it here."], "conventions": "Edges, levels and orbitals count from each functional's own valence edge of amorphous Si₃N₄, where that layer comes nearest to the defect. A formation energy has the Fermi level there, and exchanges atoms with hcp Ti and Si. A solid element has its r²SCAN structure, a dense k-mesh, and no spin unless it's Cr, Mn, Fe, Co or Ni. A hybrid's energy for a metal is a doubtful zero, as the program often warned there of an unstable state, and its search lowered Co and Ni by 0.1 to 0.3 eV an atom. Atoms keep their numbers in the clean stack. The near atoms' places count from the defect's centre, with z across the layers. Each is at its periodic image nearest that, so a bond may cross the cell's edge. An IAO charge is an atom's charge in our DFT code's intrinsic atomic orbitals. A distortion includes any shift of whole layers against each other, which so small a cell can exaggerate.", "the_site_in_the_clean_stack_in_HSE06": {"atoms": [{"atom": "Si153", "bonds_angstrom": ["O 1.621", "O 1.631", "O 1.643", "N 1.709"], "bond_angles_degrees": [95.8, 98.7, 106.1, 113.4, 114.9, 128.6], "iao_charge": 1.75}]}, "band_edges_eV": {"HSE06": {"amorphous Si₃N₄": {"valence": 0.0, "conduction": 4.44}, "amorphous SiO₂": {"valence": -2.34, "conduction": 5.14}}, "HISS": {"amorphous Si₃N₄": {"valence": 0.0, "conduction": 5.27}, "amorphous SiO₂": {"valence": -2.55, "conduction": 5.99}}, "TASK": {"amorphous Si₃N₄": {"valence": 0.0, "conduction": 4.51}, "amorphous SiO₂": {"valence": -2.29, "conduction": 6.21}}, "r²SCAN": {"amorphous Si₃N₄": {"valence": 0.0, "conduction": 3.55}, "amorphous SiO₂": {"valence": -2.11, "conduction": 4.25}}}, "lowest held charges as the Fermi level rises through the gap of amorphous Si₃N₄": {"HSE06": ["0", "−1"], "HISS": ["0", "−1"], "TASK": ["0", "−1"], "r²SCAN": ["0", "−1"]}, "charge_transition_levels": [{"charges": "0/−1", "eV": {"HSE06": 2.79, "HISS": 2.92, "TASK": 2.58, "r²SCAN": 2.42}, "against amorphous Si₃N₄": {"in the gap": ["HSE06", "HISS", "TASK", "r²SCAN"]}, "in_HSE06": {"both_charges_can_be_the_lowest": true, "mass_weighted_distortion_angstrom_root_u": 2.1, "from the edges of amorphous Si₃N₄, eV": {"over_valence": 2.79, "under_conduction": 1.65}, "from the edges of amorphous SiO₂, eV": {"over_valence": 5.13, "under_conduction": 2.34}, "at the fixed atoms of charge 0": {"vertical_level_eV": 3.91, "relaxation_energy_eV": 1.11}, "at the fixed atoms of charge −1": {"vertical_level_eV": 1.71, "relaxation_energy_eV": 1.08}, "eV in a cell of twice the area": 2.79}}], "charge_states": [{"charge": "0", "formation_energy_eV": {"HSE06": -0.66, "HISS": -0.62, "r²SCAN": -0.69}, "in_HSE06": {"net_spin_moment_mu_B": 0, "atoms": [{"atom": "Ti265", "bonds_angstrom": {"O192": 1.758, "O231": 1.841, "O238": 1.845, "N20": 1.878}, "bond_angles_degrees": [91.5, 92.7, 101.9, 102.0, 111.3, 149.5], "iao_charge": 1.54}], "new_bonds_angstrom": {"N20–Ti265": 1.88, "O192–Ti265": 1.76, "O231–Ti265": 1.84, "O238–Ti265": 1.84}, "largest_move_of_a_host_atom_angstrom": {"within 5 Å": 0.37, "beyond": 0.18}, "localised_orbitals": [{"eV": 3.4, "spin": "both", "filling": 0.0, "share_on_the_near_atoms": 0.98, "largest_shares": {"Ti265": 0.77}}, {"eV": 3.99, "spin": "both", "filling": 0.0, "share_on_the_near_atoms": 0.97, "largest_shares": {"Ti265": 0.73}}, {"eV": 4.15, "spin": "both", "filling": 0.0, "share_on_the_near_atoms": 0.95, "largest_shares": {"Ti265": 0.7}}], "included_correction_for_periodic_images_eV": 0.0, "near_atoms_angstrom": {"Ti265": [0.0, 0.0, 0.0], "O192": [0.91, -1.27, 0.8], "O231": [-1.26, -1.2, -0.58], "O238": [1.32, 1.23, -0.39], "N20": [-0.63, 1.0, 1.46], "O204": [1.39, -1.01, -2.22], "O228": [-1.19, 2.56, -0.5], "Si180": [2.29, 1.68, 0.82], "Si179": [-1.39, 2.46, 1.11], "Si112": [1.03, -1.64, 2.36], "Si137": [-1.23, -2.84, -0.69], "O261": [2.57, 0.45, 1.86], "Si177": [-0.9, 0.64, 3.07], "N41": [0.29, -0.54, 3.42], "O223": [0.09, -3.22, -1.52], "O240": [-1.19, 0.84, -3.32], "Si160": [0.6, -2.35, -2.76]}}, "change of HSE06's formation energy in a cell of twice the area, eV": 0.0}, {"charge": "−1", "formation_energy_eV": {"HSE06": 2.13, "HISS": 2.3, "r²SCAN": 1.73}, "in_HSE06": {"net_spin_moment_mu_B": 1, "atoms": [{"atom": "Ti265", "bonds_angstrom": {"O192": 1.894, "O231": 1.898, "O238": 1.911, "N20": 2.008, "O204": 2.679}, "iao_charge": 1.37}], "new_bonds_angstrom": {"N20–Ti265": 2.01, "O192–Ti265": 1.89, "O204–Ti265": 2.68, "O231–Ti265": 1.9, "O238–Ti265": 1.91}, "largest_move_of_a_host_atom_angstrom": {"within 5 Å": 0.5, "beyond": 0.21}, "hirshfeld_spins": {"Ti265": 0.89}, "hyperfine_couplings_MHz": [{"atom": "Ti265", "isotope": "Ti-47", "isotropic": 30.1, "principal_values": [9.4, 21.0, 59.9]}, {"atom": "Si112", "isotope": "Si-29", "isotropic": -25.5, "principal_values": [-28.2, -24.3, -24.2]}, {"atom": "Si179", "isotope": "Si-29", "isotropic": -23.9, "principal_values": [-26.8, -22.7, -22.3]}, {"atom": "O192", "isotope": "O-17", "isotropic": 0.9, "principal_values": [-10.7, 5.6, 7.8]}], "localised_orbitals": [{"eV": 2.39, "spin": "up", "filling": 1.0, "share_on_the_near_atoms": 0.99, "largest_shares": {"Ti265": 0.8}}], "included_correction_for_periodic_images_eV": 0.13, "near_atoms_angstrom": {"Ti265": [0.01, -0.03, -0.12], "O192": [1.02, -1.4, 0.71], "N20": [-0.6, 1.06, 1.45], "O238": [1.34, 1.31, -0.42], "O231": [-1.35, -1.3, -0.5], "O204": [1.38, -1.03, -2.19], "Si180": [2.26, 1.7, 0.81], "O228": [-1.25, 2.63, -0.5], "Si112": [1.03, -1.65, 2.26], "Si179": [-1.38, 2.47, 1.11], "Si177": [-0.87, 0.65, 3.02], "O261": [2.56, 0.49, 1.87], "Si137": [-1.26, -2.89, -0.66], "N41": [0.3, -0.55, 3.37], "O223": [0.05, -3.27, -1.53], "O240": [-1.22, 0.84, -3.32], "Si160": [0.58, -2.37, -2.72]}}, "change of HSE06's formation energy in a cell of twice the area, eV": 0.0, "higher_forms_without_the_electronic_search": {"r²SCAN": [{"eV_higher": 0.55, "net_spin_moment_mu_B": 1, "new_bonds_angstrom": {"N20–Si141": 1.66, "N20–Ti265": 2.31, "Si177–O228": 1.61, "O192–Ti265": 1.99, "O228–Ti265": 2.09, "O231–Ti265": 1.9, "O238–Ti265": 1.89}, "broken_bonds_angstrom": {"N20–Si177": 4.02, "Si141–O228": 3.79}}]}}], "to_add_to_HSE06's_formation_energies_eV": {"with Si from amorphous SiO₂ that is in equilibrium with the element O": -8.58}, "charges_tried_and_not_held": {"HSE06": {"−2": "the charge or a change of bonds went elsewhere in the stack"}, "r²SCAN": {"+2": "a hole lay in the stack's own filled states, wholly or in part", "+1": "a hole lay in the stack's own filled states, wholly or in part", "−2": "the charge or a change of bonds went elsewhere in the stack", "−3": "the charge or a change of bonds went elsewhere in the stack", "−4": "a hole lay in the stack's own filled states, wholly or in part"}}, "agreement_of_the_functionals": {"formation_energies_of_one_sign": "2 of 2"}, "run_times": ["r²SCAN relaxation in our DFT code (264 atoms): 37 s on 16 vCPUs (AMD EPYC).", "search of the defect's forms with the learned potential PET-MAD, 2 runs (264 atoms): 223 to 410 s each on 16 vCPUs (AMD EPYC).", "r²SCAN single point with a search for lower states in our DFT code (264 atoms): 89 s on 16 vCPUs (AMD EPYC).", "r²SCAN rough single points on the proposed forms in our DFT code, 2 runs (264 atoms): 27 to 112 s each on 16 vCPUs (AMD EPYC 9755, Intel Xeon 6975P-C).", "r²SCAN relaxation in our DFT code, 14 runs (264 atoms): 10 to 27 s each on one H100.", "relaxations with a learned potential, and not DFT, 4 runs (264 atoms): 4 to 12 s each on one shared H100.", "r²SCAN single point with a search for lower states in our DFT code, 2 runs (264 atoms): 14 to 17 s each on one H100.", "HSE06 relaxation in our DFT code (264 atoms): 22 s on one H200.", "HSE06 single point with a search for lower states in our DFT code (264 atoms): 29 s on one H200.", "HSE06 relaxation in our DFT code, 5 runs (264 to 528 atoms): 16 to 70 s each on one H100.", "HSE06 single point with a search for lower states in our DFT code, 4 runs (264 atoms): 32 to 105 s each on one H100.", "HISS single point with a search for lower states in our DFT code, 2 runs (264 atoms): 59 to 77 s each on one H100.", "HISS single point with a search for lower states in our DFT code (264 atoms): 62 s on one H200.", "TASK single point with a search for lower states in our DFT code, 2 runs (264 atoms): 14 to 16 s each on one H100.", "TASK single point with a search for lower states in our DFT code (264 atoms): 92 s on 16 vCPUs (AMD EPYC).", "HSE06 relaxation in our DFT code (528 atoms): 490 s on 60 vCPUs (Intel Xeon)."]}